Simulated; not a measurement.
{"formula": "CsAsF4", "space_group": "P2_1", "property": "relaxed structure and formation energy", "method": {"name": "r²SCAN", "program": "dft", "known_error": "On oxides and halides in our tests, it missed measured formation enthalpies by 0.07 eV per atom and volumes by 1% on average. Its competing phases and elements may have used one too. Put on one zero, their energies agreed within 0.13 meV per atom in nine of ten, but about one magnetic run in fifty ended in another state."}, "notes": ["A learned potential took the relaxation's first steps, and DFT finished it. No distortion of lower symmetry was looked for, except any that an order of spins or orbitals brings, so the crystal may be unstable against one.", "The hull is built from a list of measured and predicted phases of these elements, in the same method. Most of those were relaxed by a learned potential and then loosely by DFT, which in a few left the potential's cell as it was.", "A label such as F1 counts that element's sites, in the structure's order.", "The formation energy is relative to bcc Cs, black As (not its usual form) and F₂ molecules.", "Our list of phases has no other structure of this formula, so none was compared.", "The gap of a halide in r²SCAN is typically 25 to 35% too narrow, by our tests."], "structure": {"cell": {"a": 6.611, "b": 4.809, "c": 8.495, "beta": 111.87}, "sites": [["Cs", "2a", 0.0985, 0, 0.282], ["As", "2a", 0.4565, 1.0081, 0.8086], ["F", "2a", 0.1544, -0.0049, 0.6623], ["F", "2a", 0.233, 0.4756, 0.0892], ["F", "2a", 0.4529, 0.6437, 0.7804], ["F", "2a", 0.4963, 0.586, 0.3769]], "relaxed_in": "r²SCAN", "before_relaxation": {"source": "a measured one from the Crystallography Open Database", "space_group": "P2_1", "cell": {"a": 6.597, "b": 4.872, "c": 8.492, "beta": 111.92}, "sites": [["Cs", "2a", 0.0971, 0, 0.2821], ["As", "2a", 0.4583, 0.9978, 0.8109], ["F", "2a", 0.1602, 0.0216, 0.6663], ["F", "2a", 0.2339, 0.4896, 0.0867], ["F", "2a", 0.4543, 0.6626, 0.796], ["F", "2a", 0.494, 0.5708, 0.3738]]}}, "values": {"formation_energy_eV_per_atom": -2.581, "energy_above_hull_meV_per_atom": 0, "cohesive_energy_eV_per_atom": 3.76, "band_gap_eV": 5.23, "gap_is_direct": false, "least_direct_gap_eV": 5.24, "density_g_per_cm3": 3.76, "volume_Å3_per_atom": 20.89, "magnetic_order": "none", "dimensions_of_bonding": 3, "is_polar": true, "nearest_neighbours_Å": {"As–F": 1.76, "Cs–F": 3.05}, "neighbours": {"Cs": "10 F at 3.05 to 3.55 Å [1 more F at 3.73 Å]", "As": "4 F at 1.76 to 1.92 Å", "F1": "1 As at 1.92 Å and 3 Cs (1 at 3.05, 1 at 3.08 and 1 at 3.11 Å)", "F2": "1 As at 1.91 Å and 3 Cs (1 at 3.10, 1 at 3.13 and 1 at 3.30 Å)", "F3": "1 As at 1.77 Å and 2 Cs at 3.28 and 3.55 Å", "F4": "1 As at 1.76 Å and 2 Cs at 3.15 and 3.16 Å"}, "lowest_mixture_of_other_formulas": [{"formula": "Cs2AsF5", "space_group": "Cmcm", "share_of_atoms": 0.571, "formation_energy_eV_per_atom": -2.691, "structure_is_by_analogy": true}, {"formula": "CsAs4F13", "space_group": "I-4", "share_of_atoms": 0.429, "formation_energy_eV_per_atom": -2.396, "structure_is_from": "the Materials Project"}], "energy_above_that_mixture_meV_per_atom": -16}, "measured": ["Measured at an unlisted temperature: a = 6.597 Å, b = 4.872 Å, c = 8.492 Å and β = 111.92° (Klampfer et al., Collection of Czechoslovak Chemical Communication 69, 339, 2004; COD 7117910). The relaxed volume is 1.0% smaller. In the measured cell, the relaxed fractional coordinates put every atom within 0.15 Å of its measured place. One As atom's 4 nearest F in the measured crystal lie at a mean of 1.79 Å, and in the relaxed one the same atoms lie at a mean of 1.84 Å. Either the calculation or the measurement may be at fault, since published coordinates are often much less sure than the cell.", "Measured: volume 21.10 Å³/atom (diffraction)."], "notes_on_the_results": {"notes": ["The relaxed crystal is itself among the listed phases, one from the Materials Project, and the Materials Project or the COD lists a sample in its space group.", "No moments survive from a start with parallel spins.", "The band gap is indirect, from a point near k = (0.5, 0.31, 0) to a point near k = (0, 0.4, 0.5). The least direct gap lies at a point near k = (0, 0.4, 0.5). Here k is in the reciprocal axes of the conventional cell."]}, "run_times": {"relaxation_and_ground_state": ["r²SCAN single point, 2 runs (12 atoms): 12 s (36 k-points, spin-polarised) and 23 s (168 k-points) on 4 vCPUs (AMD EPYC).", "r²SCAN relaxation (12 atoms, 36 k-points, 8 steps): 20 s on 4 vCPUs (AMD EPYC).", "r²SCAN single point with band energies (12 atoms, 36 k-points, bands at 90 k-points): 11 s on 16 vCPUs (AMD EPYC).", "r²SCAN single point with band energies (12 atoms, 36 k-points, bands at 23 k-points): 14 s on 4 vCPUs (AMD EPYC).", "Together these used 7.5 vCPU-minutes."]}}